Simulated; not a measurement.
{"formula": "Y3NiSe2", "space_group": "Immm", "property": "Bader charges", "method": {"name": "r²SCAN, with Bader's analysis of the density", "program": "our DFT code", "known_error": "In our tests on over 100 crystals, our DFT code's and VASP's mean charges of an element differed by 0.01 e in the median, and by about 0.3 e at most, in perchlorates, where our DFT code's match a calculation with all the electrons."}, "notes": ["A Bader charge is not an oxidation state: in a salt it's usually smaller, and in an alloy it also counts how the atoms share the space.", "Our own script averages the atoms' charges, and gives any maximum of the density on a bond between two like atoms of a non-metal or metalloid to those atoms."], "caution": "Some of these results are doubtful; see the notes after them.", "values": {"mean_charges_e": null}, "structure": {"cell": {"a": 3.926, "b": 5.766, "c": 12.577}, "sites": [["Y", "2a", 0, 0, 0], ["Y", "4i", 0, 0, 0.3526], ["Ni", "2d", 0.5, 0, 0.5], ["Se", "4j", 0.5, 0, 0.1733]], "relaxed_in": "r²SCAN", "starting_structure": "a calculated one from the Alexandria database"}, "ground_state": {"method": "r²SCAN", "program": "our DFT code", "energy_above_hull_meV_per_atom": 78, "magnetic_order": "antiferromagnetic"}, "notes_on_the_results": {"notes": ["A run for this analysis departs from the ground state's: a moment differs by 0.17 μB. So one of the two isn't converged, or they are in different states. For that reason its figures, which follow, don't count as the crystal's values.", "Bader charges, in e, as each element's mean: Y +1.68, Ni −2.03 and Se −1.50.", "The atoms' regions have mean volumes, in Å³, of: Y 16.4, Ni 29.8 and Se 31.6.", "The remaining notes are on the crystal's structure and ground state.", "Only some starts reach its moments, and DFT often gives such a metal moments that the real one lacks, so this one's may not be real."]}, "run_times": {"this_property": ["Our DFT code, r²SCAN single point with Bader charges, 2 runs (12 atoms, 400 k-points, spin-polarised): 2.5 to 3.0 min each on 16 vCPUs (AMD EPYC)."]}}